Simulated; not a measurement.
{"formula": "Mg4IrPtGe2", "space_group": "P-6m2", "property": "Mössbauer parameters", "of": {"nucleus": "193Ir"}, "method": {"name": "r²SCAN", "program": "our DFT code", "known_error": "In our tests its isomer shifts missed 7 measured ones by 0.12 mm/s on average, of a range of 2.5, but none was in an alloy."}, "notes": ["The parameters are for atoms at rest. They are calculated with harder PAW data than usual. Velocities are for the γ ray of 73 keV. The splitting has the sign of eQVzz, for the ground level's tabulated quadrupole moment Q of +751 mb (Stone, IAEA, INDC(NDS)-0833, 2021).", "The isomer shift is against Ir metal, from the density at the nucleus by a straight line that is fitted to the measured shifts of 7 sites. So few sites make the known error itself unsure, and five of them are complex ions, which we calculated in salts of our own choice. We have compared this nucleus's splitting with measurement in only one oxide, where they agreed.", "Spin–orbit coupling is left out, which can move the gradients at and beside Ir and Pt. In our tests it moved some heavy elements' by next to nothing, and Bi's in Bi₂Se₃ by over half.", "In our repeats, our DFT code's and VASP's largest splittings of this nucleus differed by over a quarter in 8 of 34 crystals."], "values": {"sites": {"Ir": {"isomer_shift_mm_per_s": 0.25}}}, "structure": {"cell": {"a": 4.324, "c": 8.602}, "sites": [["Mg", "2g", 0, 0, 0.3294], ["Mg", "2h", "1/3", "2/3", 0.1628], ["Ir", "1a", 0, 0, 0], ["Pt", "1d", "1/3", "2/3", 0.5], ["Ge", "1e", "2/3", "1/3", 0], ["Ge", "1f", "2/3", "1/3", 0.5]], "relaxed_in": "r²SCAN", "starting_structure": "a calculated one from the Open Quantum Materials Database"}, "ground_state": {"method": "r²SCAN", "program": "our DFT code", "energy_above_hull_meV_per_atom": 0, "magnetic_order": "none"}, "notes_on_the_results": {"notes": ["At Ir, a coarser mesh of k-points changes the quadrupole splitting by 0.15 mm/s.", "By Löwdin's projections, Ir's d orbitals hold 8.47 electrons, and dxy + dx²−y² − (dxz + dyz)/2 − dz² is −0.04, with z along the axis of Vzz. These counts move charge from anions to cations, so they compare only between sites with like neighbours, and to about 0.03 electron. A positive imbalance makes Vzz more positive, but uneven p orbitals, which aren't counted, often outweigh it."]}, "run_times": {"this_property": ["Our DFT code, r²SCAN single point with electric field gradients (8 atoms, 3,610 k-points, 800 eV cutoff): 45 s on 16 vCPUs (AMD EPYC).", "Our DFT code, r²SCAN single point with electric field gradients (8 atoms, 1,800 k-points, 800 eV cutoff): 98 s on 4 vCPUs (AMD EPYC).", "Our DFT code, r²SCAN single point (8 atoms, 864 k-points): 28 s on 4 vCPUs (AMD EPYC).", "Together these used 20 vCPU-minutes."]}}